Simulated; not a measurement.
{"formula": "AgCrF7", "space_group": "Pnma", "property": "surface energy and band edges", "of": {"face": "(0 0 1)", "termination": "2 F (out of CrF2), with F at 0.47 Å, Cr (out of CrF2) at 1.18 Å, F at 1.91 Å, 2 F at 2.33 Å, F at 2.41 Å, Ag at 2.96 Å, Ag at 3.12 Å, F at 3.66 Å, 2 F at 3.74 Å, F at 4.16 Å, CrF2 at 4.92 Å, F at 5.41 Å, F at 5.61 Å and CrF2 at 6.09 Å beneath it as cut"}, "method": {"name": "r²SCAN on a slab, with HSE06 for the band edges that are marked so", "program": "dft", "known_error": "Magnets with a gap are untested, and on ten faces of other crystals ionisation energies were on average 0.8 eV too low in r²SCAN and 0.4 eV off in HSE06, and up to 1.7 and 1.1 too low."}, "notes": ["The slab was started in the crystal's magnetic order, and no other was tried at the face.", "The band edges are the crystal's own, and leave out the face's states in the gap.", "The moments are sizes, for each element's outermost atoms, however deep those lie. Each is within a sphere whose radius is about 0.4 of its atom's shortest bond, so a change in that bond at the face changes the value by that alone.", "The cut isn't flat, but goes round some atoms.", "The cut breaks 11.3 Ag–F (2.44 to 2.51 Å) bonds per nm², for the two new faces together.", "The slab's atoms weren't shaken in DFT, so any distortion that orders the orbitals at the face may have been missed. In our tests with a U on six faces whose ions have a choice of orbitals, shaking lowered two surface energies, by 12 and 23%.", "The slab is bare and stoichiometric. A learned potential (PET-OMat) chose its cut and starting positions, from which r²SCAN relaxed it, with its middle held. A reconstruction may have been missed.", "The remaining notes are on the crystal's structure and ground state.", "r²SCAN can choose the wrong magnetic order, or give one to a crystal that really has none."], "caution": "The crystal's structure or ground state is in some doubt; see the notes after the results.", "structure": {"cell": {"a": 7.7, "b": 6.898, "c": 9.876}, "sites": [["Ag", "4c", 0.1489, 0.25, 0.2419], ["Cr", "4c", 0.3062, 0.25, 0.5624], ["F", "4c", 0.1066, 0.25, 0.6357], ["F", "4c", 0.4019, 0.25, 0.1865], ["F", "4c", 0.5144, 0.25, 0.4898], ["F", "8d", 0.1199, 0.5667, 0.1784], ["F", "8d", 0.2418, 0.0711, 0.4425]], "relaxed_in": "r²SCAN", "starting_structure": "a guess, made by putting other elements into another crystal's structure, and relaxing or resizing it with learned potentials", "slab": {"atoms": 108, "thickness_A": 29.6, "surface_cell": {"a": 6.9, "b": 7.7, "gamma": 90.0}}}, "values": {"surface_energy_J_per_m2": 0.18, "ionisation_energy_eV": 8.84, "electron_affinity_eV": 8.18, "ionisation_energy_hse06_eV": 10.44, "electron_affinity_hse06_eV": 8.07, "gap_at_face_eV": 0.18, "filled_surface_states_above_valence_top_eV": 0.26, "empty_surface_states_below_conduction_bottom_eV": 0.23, "tensile_surface_stress_averaged_over_directions_N_per_m": 0.1, "outer_atoms_move_out_from_slab_middle_A": {"F": -0.18}, "moment_within_spheres_of_topmost_atoms_μB": {"Cr": 0.79, "Ag": 0.41}, "their_moment_within_spheres_in_the_crystal_μB": {"Cr": 0.8, "Ag": 0.44}}, "ground_state": {"method": "r²SCAN", "program": "dft", "energy_above_hull_meV_per_atom": 10, "magnetic_order": "antiferromagnetic"}, "notes_on_the_results": {"notes": ["The remaining notes are on the crystal's structure and ground state.", "Without a U, the gap in r²SCAN of a compound with moments on an open d shell can be several times too narrow."]}, "run_times": {"this_property": ["The learned potential PET-OMat, first guess at the structure, which DFT may not use (36 atoms): 11 s on 4 vCPUs (AMD EPYC).", "The learned potential PET-OMat, screening and relaxations of candidate slabs, 4 runs: from 2.5 min (at most 96 atoms, 1 face) to 16 min (at most 200 atoms, 8 faces) on 16 vCPUs, summing to 29 min.", "r²SCAN relaxation in a fixed cell, 12 runs (spin-polarised, cell with vacuum): from 2.7 min (72 atoms, 9 k-points, 10 steps) to 62 min (108 atoms, 18 k-points, 12 steps) on 16 vCPUs, summing to 2.6 h.", "r²SCAN single point, 19 runs (spin-polarised): from 32 s (36 atoms, 60 k-points) to 15 min (108 atoms, 20 k-points, cell with vacuum) on 16 vCPUs, summing to 82 min.", "r²SCAN single point with band energies, 7 runs (spin-polarised): from 15 s (36 atoms, 3×3×3 k-mesh, bands at 1 k-point) to 17 min (108 atoms, 20 k-points, bands at 16 k-points, cell with vacuum) on 16 vCPUs, summing to 57 min.", "HSE06 single point with band energies (36 atoms, 3×3×3 k-mesh, bands at 4 k-points, spin-polarised): 75 s on 32 vCPUs (AMD EPYC).", "HSE06 single point (72 atoms, 9 k-points, spin-polarised, cell with vacuum): 23 min on 32 vCPUs (Intel Xeon).", "HSE06 single point, 4 runs (72 atoms, spin-polarised, cell with vacuum): from 12 min to 32 min (both of those: 6 k-points) on 16 vCPUs, summing to 90 min.", "Together these used 124 vCPU-hours.", "These runs were for 5 cuts of its faces together."]}}